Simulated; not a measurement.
{"formula": "W2SeS3", "space_group": "Pm", "property": "lattice thermal conductivity", "of": {"temperature_K": 600}, "method": {"name": "the phonons' Boltzmann equation with three-phonon, four-phonon and isotope scattering, and wave-like tunnelling between branches, on forces from r²SCAN+rVV10", "program": "The DFT code, phono3py 4.13 and FourPhonon 1.3, with our own scripts for the force constants", "known_error": "In our test of r²SCAN+rVV10 near 300 K on 14 crystals of layers or chains, and none of molecules, it was typically a factor of 1.4 from the measured value, and mostly too high."}, "notes": ["Se and S are ordered here on sites with like surroundings, over which a real sample may mix them at random. The conductivity is the ordered model's. Scattering by disorder is left out, so the disordered alloy's may be several times lower, above all where it mixes unlike masses.", "The conductivity is a mean over directions, for the perfect lattice as it is at 0 K, whether or not that survives to this temperature.", "The force constants were fitted to the forces in 244 randomly displaced supercells, with Born charges found by perturbation theory with r²SCAN.", "Across weak bonds the value is the least sure: in three layered crystals, other random supercells moved it by 11 to 24%, and the ratio of the best direction to the worst by up to 37%.", "The strongest bonds set the cubic forces' share, which says little of a loosely held atom.", "The carriers' medians are weighted by the heat that each mode carries, and that of the free path needn't be the product of the other two. These medians follow whichever modes still carry the heat, so more scattering can raise them.", "The carriers' speed along a direction is only its part that way, and the figures that name no direction are of the mean.", "Branches are counted from the lowest at each wavevector.", "The phonons' mesh has 2,079 wavevectors, and a listed mode's share of the heat is that of all its equivalent wavevectors together. The modes nearest Γ also stand for the longer waves that the mesh misses, so their shares, and those of the lowest frequencies, depend on the mesh.", "The grains' walls are taken to scatter every phonon.", "Wavevectors q are in the reciprocal axes of the conventional cell.", "The values leave out spin–orbit coupling.", "The remaining notes are on the crystal's structure and ground state.", "The gap in r²SCAN+rVV10 is typically 20 to 30% too narrow, by our tests.", "With spin–orbit coupling a gap in r²SCAN+rVV10 is usually too narrow, so it needn't be nearer the real one than the gap without."], "caution": "The crystal's structure or ground state is in some doubt; see the notes after the results.", "structure": {"cell": {"a": 5.544, "b": 3.204, "c": 7.343, "beta": 120.31}, "sites": [["W", "1a", 0, 0, 0], ["W", "1b", 0.4943, 0.5, 0.9994], ["Se", "1a", 0.8442, 0, 0.2696], ["S", "1a", 0.5032, 0, 0.758], ["S", "1b", -0.0016, 0.5, 0.7539], ["S", "1b", 0.3274, 0.5, 0.2443]], "relaxed_in": "r²SCAN+rVV10", "starting_structure": "a calculated one from the Open Quantum Materials Database"}, "values": {"conductivity_W_per_m_K": 29, "conductivity_by_axis_W_per_m_K": {"a": 40, "b": 45, "c": 11}, "principal_conductivities_W_per_m_K": [1.2, 40, 45], "isotopically_pure_conductivity_W_per_m_K": 29, "conductivity_in_100_nm_grains_W_per_m_K": 14, "lattice_thermal_diffusivity_mm2_per_s": 13, "isochoric_heat_capacity_MJ_per_m3_K": 2.13, "heat_carriers": {"median_free_path_nm": 100, "median_speed_km_per_s": 3.0, "median_lifetime_ps": 26, "percent_of_heat_capacity_that_carries_half_the_heat": 3.5}, "heat_carriers_along_the_best_direction": {"median_speed_km_per_s": 2.6, "median_lifetime_ps": 25, "percent_of_heat_capacity_that_carries_half_the_heat": 2.5}, "heat_carriers_along_the_worst_direction": {"median_speed_km_per_s": 1.2, "median_lifetime_ps": 58, "percent_of_heat_capacity_that_carries_half_the_heat": 0.12}, "frequency_below_which_heat_is_carried_cm-1": {"50%": 78, "90%": 126}, "percent_of_heat_by_frequency_cm-1": {"0 to 40": 15, "40 to 60": 16, "60 to 80": 21, "80 to 100": 20, "100 to 120": 15, "120 to 140": 8, "140 to 160": 3, "over 160": 2}, "percent_of_heat_by_branch": {"1": 27, "2": 25, "3": 35, "4": 4, "5": 4, "6": 2, "7 to 18": 1}, "modes_that_carry_the_most_heat": [{"branch": 3, "at": "q = (0, 1/21, 1/9)", "equivalent_wavevectors": 4, "frequency_cm-1": 28, "speed_km_per_s": 5.1, "lifetime_ps": 87, "percent_of_heat": 1.1}, {"branch": 3, "at": "q = (0, 1/21, 0)", "equivalent_wavevectors": 2, "frequency_cm-1": 27, "speed_km_per_s": 5.4, "lifetime_ps": 100, "percent_of_heat": 0.8}, {"branch": 3, "at": "q = (1/11, 1/21, 2/99)", "equivalent_wavevectors": 4, "frequency_cm-1": 40, "speed_km_per_s": 5.2, "lifetime_ps": 58, "percent_of_heat": 0.8}, {"branch": 3, "at": "q = (1/11, 0, −1/11)", "equivalent_wavevectors": 2, "frequency_cm-1": 30, "speed_km_per_s": 5.4, "lifetime_ps": 89, "percent_of_heat": 0.8}, {"branch": 3, "at": "q = (1/11, 1/21, −1/11)", "equivalent_wavevectors": 4, "frequency_cm-1": 40, "speed_km_per_s": 5.3, "lifetime_ps": 54, "percent_of_heat": 0.7}, {"branch": 3, "at": "q = (1/11, 0, 2/99)", "equivalent_wavevectors": 2, "frequency_cm-1": 31, "speed_km_per_s": 5.3, "lifetime_ps": 77, "percent_of_heat": 0.6}, {"branch": 3, "at": "q = (1/11, 1/21, 13/99)", "equivalent_wavevectors": 4, "frequency_cm-1": 42, "speed_km_per_s": 4.9, "lifetime_ps": 54, "percent_of_heat": 0.5}, {"branch": 3, "at": "q = (1/11, 0, −20/99)", "equivalent_wavevectors": 2, "frequency_cm-1": 31, "speed_km_per_s": 5.0, "lifetime_ps": 85, "percent_of_heat": 0.5}], "heat_capacity_weighted_anharmonic_linewidth_percent_of_frequency": 0.41, "cubic_forces_at_classical_thermal_displacements_percent_of_harmonic": 17, "four_phonon_percent_of_heat_carrying_phonons_scattering": 5, "tunnelling_percent_of_conductivity": 0}, "ground_state": {"method": "r²SCAN+rVV10", "program": "dft", "energy_above_hull_meV_per_atom": 3, "magnetic_order": "none"}, "notes_on_the_results": {"notes": ["The direction of the lowest principal value lies along the normal to a and b.", "The conductivity would be 7% higher without four-phonon scattering, and 21% lower in the relaxation-time approximation.", "Our own correction for the longest sound waves, which phono3py's mesh samples poorly, gives 4% of the conductivity.", "A separate calculation of its harmonic spectrum, by frozen waves, found no imaginary mode at its own wavevectors.", "The remaining notes are on the crystal's structure and ground state.", "The crystal's relaxation moved far from the starting structure."]}, "run_times": {"this_property": ["Drawing of randomly displaced supercells: 1 s on 4 vCPUs (Intel Xeon).", "r²SCAN+rVV10 single point, 128 runs: from 11 s (18 atoms, 18 k-points) to 22 s (30 atoms, 10 k-points) on 4 vCPUs (AMD EPYC), summing to 31 min.", "r²SCAN+rVV10 single point, 120 runs: from 5 s to 42 s (both of those: 24 atoms, 18 k-points) on 16 vCPUs, summing to 18 min.", "r²SCAN DFPT permittivity and Born charges with their ground state (6 atoms, 140 k-points, further k-points of its own for the field's response): 21 s on 16 vCPUs (AMD EPYC).", "phono3py and FourPhonon, phonon Boltzmann transport with three-phonon scattering and randomly sampled four-phonon processes, after a fit of force constants to given forces (6 atoms, 2,079 three-phonon q-points): 6.0 min on 16 vCPUs (Intel Xeon).", "Together these used 8.6 vCPU-hours."]}}